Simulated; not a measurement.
{"formula": "CuSO4·3H2O", "space_group": "Cc", "property": "band gap and magnetic moments under pressure", "method": {"name": "r²SCAN, from cells of slightly less and more volume with the shape and atoms relaxed, at 0 K", "program": "dft", "known_error": "In our tests of r²SCAN on nine mostly stiff crystals without moments, the gap's dE/d ln V was on average 1.0 eV from the measured one and its dE/dP 7 meV per GPa, though a soft crystal's error per GPa can be many times that, and those tests say nothing of a magnet's slopes."}, "notes": ["The remaining notes are on the crystal's structure and ground state.", "r²SCAN can choose the wrong magnetic order, or give one to a crystal that really has none."], "caution": "Some of these results are doubtful; see the notes after them.", "values": {"gap_slope_with_pressure_meV_per_GPa": -6.7, "gap_slope_with_log_volume_eV": 0.29, "least_direct_gap_slope_with_log_volume_eV": 0.26, "log_moment_slope_with_log_volume": 0.02, "hydrostatic_bulk_modulus_GPa": 43.0}, "structure": {"cell": {"a": 5.506, "b": 13.119, "c": 7.347, "beta": 96.09}, "sites": [["Cu", "4a", 0, 0.1349, 0], ["H", "4a", 0.0591, 0.3329, 0.5272], ["H", "4a", 0.0843, 0.1028, 0.3506], ["H", "4a", 0.1982, 0.3104, 0.7236], ["H", "4a", 0.2377, 0.1963, 0.2873], ["H", "4a", 0.345, 0.0829, 0.79], ["H", "4a", 0.3808, 0.0295, 0.9841], ["S", "4a", 0.2411, 0.3866, 0.083], ["O", "4a", 0.0227, 0.446, 0.1176], ["O", "4a", 0.1718, 0.1295, 0.2503], ["O", "4a", 0.1785, 0.3049, 0.9487], ["O", "4a", 0.2116, 0.3062, 0.5905], ["O", "4a", 0.3119, 0.0912, 0.9184], ["O", "4a", 0.337, 0.3338, 0.2575], ["O", "4a", 0.4293, 0.4543, 0.0199]], "relaxed_in": "r²SCAN", "starting_structure": "a measured one from the Crystallography Open Database"}, "ground_state": {"method": "r²SCAN", "program": "dft", "energy_above_hull_meV_per_atom": 0, "band_gap_eV": 1.53, "magnetic_order": "ferromagnetic", "kind_of_order_is_decided_in_this_method": false}, "notes_on_the_results": {"notes": ["With 2% less and more volume (steps of 0.02 in ln V), and the shape and atoms relaxed, in the same magnetic order, the pressure changes by +0.91 and −0.81 GPa, which is a bulk modulus of 43.0 GPa. Each 1% of volume changes a by 0.42%, b by 0.43% and c by 0.14%, and the angles too.", "The r²SCAN gap changes by −7 meV when squeezed and by +5 meV when stretched, so dE/d ln V is 0.29 eV and dE/dP is −6.7 meV per GPa.", "The least direct gap changes by −6 meV when squeezed and by +4 meV when stretched, so its dE/d ln V is 0.26 eV and its dE/dP is −6.0 meV per GPa.", "The integral of the spin density's size, which is 0.07 μB per atom, changes by −0.05% when squeezed and by +0.05% when stretched, so d ln m/d ln V is 0.02. The net moment doesn't change.", "A slope of under 1 eV in the volume is within the method's error, so even its sign is unsure.", "The remaining notes are on the crystal's structure and ground state.", "The magnetic order is undecided, since the lowest states are too close to rank with confidence.", "The gap depends on the order: in r²SCAN and on the same k-points, another state, with opposed spins and no net moment, has a gap that is 0.16 eV wider.", "Without a U, the gap in r²SCAN of a compound with moments on an open d shell can be several times too narrow."]}, "run_times": {"this_property": ["r²SCAN relaxation in a fixed cell, 7 runs (30 atoms, 160 k-points, spin-polarised): from 38 s (1 step) to 1.8 min (6 steps) on 16 vCPUs, summing to 8.1 min.", "r²SCAN single point with band energies, 3 runs (30 atoms, 160 k-points, bands at 49 k-points, spin-polarised): 32 s to 1.8 min each on 16 vCPUs, summing to 2.9 min.", "Together these used 2.9 vCPU-hours."]}}